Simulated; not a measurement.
{"formula": "Sc5IrAg4", "space_group": "P4/mmm", "property": "Mössbauer parameters", "of": {"nucleus": "193Ir"}, "method": {"name": "r²SCAN", "program": "dft", "known_error": "These runs use's own PAW data, which differ from the ground state's."}, "notes": ["Spin–orbit coupling is left out, which can move the gradients at and beside Ir. In our tests it moved some heavy elements' by next to nothing, and Bi's in Bi₂Se₃ by over half."], "values": {"sites": {"Ir": {"isomer_shift_mm_per_s": 1.52, "quadrupole_splitting_mm_per_s": -0.71, "Vzz_1e21_V_per_m2": -4.63, "asymmetry": 0, "Vzz_axis": "along c"}}}, "structure": {"cell": {"a": 3.329, "c": 17.315}, "sites": [["Sc", "1a", 0, 0, 0], ["Sc", "2g", 0, 0, 0.2048], ["Sc", "2g", 0, 0, 0.4109], ["Ir", "1d", 0.5, 0.5, 0.5], ["Ag", "2h", 0.5, 0.5, 0.1013], ["Ag", "2h", 0.5, 0.5, 0.3067]], "relaxed_in": "r²SCAN", "starting_structure": "a calculated one from the Alexandria database"}, "ground_state": {"method": "r²SCAN", "program": "dft", "energy_above_hull_meV_per_atom": 26, "magnetic_order": "none"}, "notes_on_the_results": {"notes": ["The parameters are for atoms at rest. Velocities are for the γ ray of 73 keV. The splitting has the sign of eQVzz, for the ground level's tabulated quadrupole moment Q of +751 mb (Stone, IAEA, INDC(NDS)-0833, 2021).", "At Ir, a coarser mesh of k-points changes the quadrupole splitting by 0.10 mm/s.", "By Löwdin's projections in the DFT code, Ir's d orbitals hold 8.16 electrons, and dxy + dx²−y² − (dxz + dyz)/2 − dz² is −0.03, with z along the axis of Vzz. These counts move charge from anions to cations, so they compare only between sites with like neighbours, and to about 0.03 electron. A positive imbalance makes Vzz more positive, but uneven p orbitals, which aren't counted, often outweigh it.", "The isomer shift is against Ir metal, from the density at the nucleus by a straight line that is fitted to the measured shifts of 7 sites. So few sites make the known error itself unsure, and five of them are complex ions, which we calculated in salts of our own choice."]}, "run_times": {"this_property": ["r²SCAN single point with electric field gradients (10 atoms, 2,028 k-points): 2.1 min on 4 vCPUs (Intel Xeon).", "r²SCAN single point with electric field gradients on a coarser k-mesh as a check (10 atoms, 968 k-points): 82 s on 4 vCPUs (Intel Xeon).", "r²SCAN single point (10 atoms, 484 k-points): 30 s on 4 vCPUs (Intel Xeon).", "Together these used 16 vCPU-minutes."]}}